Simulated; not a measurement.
{"film": "amorphous In–Zn oxide (In:Zn = 1:1)", "defect": "one added H", "method": "Plane-wave PAW DFT in VASP 6.6.1, with the potentials In_d, Ga_d_GW, Zn, O and H, at 450 eV, in a periodic amorphous cell of about 72 metal atoms, made self-consistent at the one k-point (¼, ¼, ¼). Each run begins with a rough one in PBEsol, which in a charged cell gives a BRMIX warning, as it starts from neutral atoms. Every run is a single point at a structure that r²SCAN relaxed in our DFT code, in a cell that a learned potential had quenched. A defect's structure is a minimum from a search about one site. It needn't be the lowest there, nor its charge the stable one. The cell has one defect for about 100 O, and a uniform background cancels any charge. Its O are matched to the perfect film's by the least movement, which also names any vacant site, and a distance from the defect is from the nearest of that site and its H. r²SCAN and LAK are meta-GGAs, and HSE06 is a screened hybrid. A quadrupole coupling, as NMR sees it, is C_Q = eQV_zz/h, where V_zz is the largest principal value in size of the electric field gradient at the nucleus, with the atoms at rest and no spin. η is that tensor's asymmetry, from 0 to 1, and near 1 the sign of C_Q means little. Q is 2.85783 for ²H, −25.58 for ¹⁷O, 772 for ¹¹⁵In, 107 for ⁷¹Ga and 122 for ⁶⁷Zn, in mb (Pyykkö, Mol. Phys. 116, 1328, 2018), the last good to 8%. The cores are frozen, so their polarisation is left out. The atoms described are any H, any hydroxyl's O, the nearest metal to any H on metal and, where electrons are trapped, the nearby metal or pair of metals whose spheres gain most s electrons in r²SCAN. Beside an H, those must also match the metals that hold the electrons in our DFT code. If that leaves no O or no metal, the most changed one is added, which is that within 4 Å whose 1s level the defect moves most, up or down. In, Ga and Zn count as bonded to O within 2.65, 2.35 and 2.5 Å, and to H within 2.45, 2.2 and 2.25, and H to O within 1.3. Sites with no such form, which can be most of them, give no value. Two sites that lead to one form count once, and a quantity is over those that have it in all its methods.", "film's_making": "The film is modelled by 7 cubic, periodic and stoichiometric cells of 162 atoms, with no surface and no hydrogen of their own. A learned potential cooled each from a melt, at 10 K/ps from 1,900 to 700 K, at no pressure. 5 more of this film's cells were dropped for beginning to crystallise. r²SCAN relaxed the cells to zero pressure, though a cube keeps a shear stress of about 1 GPa, and aged them: it put a vacancy (neutral, and +2) or a proton at each O, or a hydride beside each metal atom, relaxed, undid that and relaxed again, and kept any form that was over 0.04 eV lower with no O–O or metal–metal bond. A wider search can still find lower ones. A sputtered or ALD film isn't made so, and its structure may differ.", "known_errors": "Against PySCF's r²SCAN with all electrons in 11 small molecules, the gradients at In, Ga and Zn were on average 10 to 12% too small with the usual potentials, and 2 to 4% with semicore ones, which free the next s and p shells. With either they were about 4% too small at O, and 3% too large at H. In four cells of amorphous InGaZnO₄, semicore potentials raised In's by 10%, Ga's by 9% and Zn's by 4%. No value here is corrected for that. In five defects' cells with the usual potentials, a cutoff of 600 eV or four k-points moved an element's in r²SCAN by under 1% on average. No larger cell was tried, and no second code has repeated a film.", "lab_check": "Against seven measured couplings of Zn, Ga and O in crystalline oxides and hydroxides, r²SCAN's median miss was 20%, which misses our bar of 15%, LAK's 20% and HSE06's 18%. r²SCAN's were 20 to 26% too small at three Ga, 43% at the one Zn, and up to 17% too large at three O. With semicore potentials, which we tried afterwards, its median miss was 18%. We found none at In or H, or in a film.", "summary_of": "Quadrupole couplings", "density_g/cm³": 6.32, "cells": 7, "the size of ²H's C_Q at a hydroxyl's H at charge +1, in MHz": {"values": 28, "how_many_of_those_are_of_a_form_that": {"leaves a lasting rearrangement of the film": 11, "relaxes to another structure in HSE06": 1, "lies over another that a wider search found at its site": 1}, "mean": {"r²SCAN": 0.215, "LAK": 0.213, "HSE06": 0.216}, "standard_deviation": {"r²SCAN": 0.056, "LAK": 0.058, "HSE06": 0.057}, "least": {"r²SCAN": 0.087, "LAK": 0.081, "HSE06": 0.086}, "most": {"r²SCAN": 0.295, "LAK": 0.295, "HSE06": 0.297}, "mean_by_the_atom's_neighbours,_or_for_a_hydroxyl's_H_by_its_O's": {"In2Zn (9 values)": {"r²SCAN": 0.206, "LAK": 0.203, "HSE06": 0.207}, "In3 (8 values)": {"r²SCAN": 0.212, "LAK": 0.21, "HSE06": 0.213}, "InZn2 (6 values)": {"r²SCAN": 0.234, "LAK": 0.233, "HSE06": 0.235}, "Zn3 (4 values)": {"r²SCAN": 0.202, "LAK": 0.198, "HSE06": 0.202}}}, "the size of ²H's C_Q at a hydroxyl's H at charge −1 (with two electrons trapped on metals), in MHz": {"values": 30, "how_many_of_those_are_of_a_form_that": {"leaves a lasting rearrangement of the film": 16, "is of a sort that in HSE06 is almost never as stable as charge +1, except in Ga-rich films with no In": 30, "is shallow in r²SCAN, and may ionise in a larger cell": 24, "lies over another that a wider search found at its site": 6, "relaxes to another structure in HSE06": 1}, "mean": {"r²SCAN": 0.232, "LAK": 0.23, "HSE06": 0.233}, "standard_deviation": {"r²SCAN": 0.05, "LAK": 0.052, "HSE06": 0.051}, "least": {"r²SCAN": 0.132, "LAK": 0.127, "HSE06": 0.13}, "most": {"r²SCAN": 0.292, "LAK": 0.291, "HSE06": 0.294}, "mean_by_the_atom's_neighbours,_or_for_a_hydroxyl's_H_by_its_O's": {"In2 (4 values)": {"r²SCAN": 0.234, "LAK": 0.232, "HSE06": 0.235}, "In2Zn (8 values)": {"r²SCAN": 0.218, "LAK": 0.215, "HSE06": 0.219}, "In3 (7 values)": {"r²SCAN": 0.244, "LAK": 0.243, "HSE06": 0.245}, "InZn2 (3 values)": {"r²SCAN": 0.249, "LAK": 0.248, "HSE06": 0.251}, "Zn3 (4 values)": {"r²SCAN": 0.234, "LAK": 0.232, "HSE06": 0.234}}}, "the size of ²H's C_Q at an H on metal at charge −1, in MHz": {"values": 29, "how_many_of_those_are_of_a_form_that": {"is of a sort that usually isn't the lowest at this charge": 29, "leaves a lasting rearrangement of the film": 11, "is shallow in r²SCAN, and may ionise in a larger cell": 1, "lies over another that a wider search found at its site": 1, "relaxes to another structure in HSE06": 1}, "mean": {"r²SCAN": 0.055, "LAK": 0.057, "HSE06": 0.056}, "standard_deviation": {"r²SCAN": 0.016, "LAK": 0.016, "HSE06": 0.016}, "least": {"r²SCAN": 0.03, "LAK": 0.031, "HSE06": 0.03}, "most": {"r²SCAN": 0.094, "LAK": 0.096, "HSE06": 0.097}, "mean_by_the_atom's_neighbours,_or_for_a_hydroxyl's_H_by_its_O's": {"In (4 values)": {"r²SCAN": 0.049, "LAK": 0.051, "HSE06": 0.049}, "In2 (5 values)": {"r²SCAN": 0.053, "LAK": 0.054, "HSE06": 0.054}, "InZn (9 values)": {"r²SCAN": 0.067, "LAK": 0.069, "HSE06": 0.069}, "InZn2 (3 values)": {"r²SCAN": 0.05, "LAK": 0.051, "HSE06": 0.052}, "Zn2 (5 values)": {"r²SCAN": 0.052, "LAK": 0.053, "HSE06": 0.054}}}, "the size of ¹¹⁵In's C_Q at a metal with a share of the trapped electrons at charge −1 (with two electrons trapped on metals), in MHz": {"values": 38, "how_many_of_those_are_of_a_form_that": {"leaves a lasting rearrangement of the film": 22, "is of a sort that in HSE06 is almost never as stable as charge +1, except in Ga-rich films with no In": 38, "is shallow in r²SCAN, and may ionise in a larger cell": 31, "lies over another that a wider search found at its site": 7, "relaxes to another structure in HSE06": 2}, "mean": {"r²SCAN": 260, "LAK": 271, "HSE06": 279}, "standard_deviation": {"r²SCAN": 83, "LAK": 86, "HSE06": 89}, "most": {"r²SCAN": 425, "LAK": 438, "HSE06": 457}, "mean_by_the_atom's_neighbours,_or_for_a_hydroxyl's_H_by_its_O's": {"3 O (12 values)": {"r²SCAN": 302, "LAK": 315, "HSE06": 324}, "4 O (19 values)": {"r²SCAN": 243, "LAK": 253, "HSE06": 260}, "5 O (7 values)": {"r²SCAN": 235, "LAK": 243, "HSE06": 252}}}, "the size of ¹¹⁵In's C_Q at the most changed metal within 4 Å at charge +1, in MHz": {"values": 14, "how_many_of_those_are_of_a_form_that": {"leaves a lasting rearrangement of the film": 7, "lies over another that a wider search found at its site": 1}, "mean": {"r²SCAN": 205, "LAK": 204, "HSE06": 217}, "standard_deviation": {"r²SCAN": 83, "LAK": 82, "HSE06": 89}, "least": {"r²SCAN": 55, "LAK": 56, "HSE06": 57}, "most": {"r²SCAN": 323, "LAK": 318, "HSE06": 341}, "mean_by_the_atom's_neighbours,_or_for_a_hydroxyl's_H_by_its_O's": {"5 O (5 values)": {"r²SCAN": 244, "LAK": 242, "HSE06": 258}, "6 O (8 values)": {"r²SCAN": 174, "LAK": 173, "HSE06": 184}}}, "the size of ¹¹⁵In's C_Q at the nearest metal to an H on metal at charge −1, in MHz": {"values": 11, "how_many_of_those_are_of_a_form_that": {"is of a sort that usually isn't the lowest at this charge": 11, "leaves a lasting rearrangement of the film": 2, "lies over another that a wider search found at its site": 1, "relaxes to another structure in HSE06": 1}, "mean": {"r²SCAN": 252, "LAK": 251, "HSE06": 264}, "standard_deviation": {"r²SCAN": 85, "LAK": 85, "HSE06": 89}, "least": {"r²SCAN": 147, "LAK": 147, "HSE06": 154}, "most": {"r²SCAN": 416, "LAK": 413, "HSE06": 435}, "mean_by_the_atom's_neighbours,_or_for_a_hydroxyl's_H_by_its_O's": {"4 O and 1 H (5 values)": {"r²SCAN": 245, "LAK": 243, "HSE06": 257}, "5 O and 1 H (5 values)": {"r²SCAN": 280, "LAK": 279, "HSE06": 293}}}, "the size of ¹⁷O's C_Q at a hydroxyl's O at charge +1, in MHz": {"values": 28, "how_many_of_those_are_of_a_form_that": {"leaves a lasting rearrangement of the film": 11, "relaxes to another structure in HSE06": 1, "lies over another that a wider search found at its site": 1}, "mean": {"r²SCAN": 4.72, "LAK": 4.93, "HSE06": 4.77}, "standard_deviation": {"r²SCAN": 1.15, "LAK": 1.24, "HSE06": 1.13}, "least": {"r²SCAN": 2.02, "LAK": 2.12, "HSE06": 2.03}, "most": {"r²SCAN": 6.91, "LAK": 7.21, "HSE06": 6.94}, "mean_by_the_atom's_neighbours,_or_for_a_hydroxyl's_H_by_its_O's": {"In2Zn (9 values)": {"r²SCAN": 4.44, "LAK": 4.64, "HSE06": 4.5}, "In3 (8 values)": {"r²SCAN": 4.74, "LAK": 4.92, "HSE06": 4.78}, "InZn2 (6 values)": {"r²SCAN": 5.3, "LAK": 5.55, "HSE06": 5.37}, "Zn3 (4 values)": {"r²SCAN": 4.14, "LAK": 4.36, "HSE06": 4.21}}}, "the size of ¹⁷O's C_Q at a hydroxyl's O at charge −1 (with two electrons trapped on metals), in MHz": {"values": 30, "how_many_of_those_are_of_a_form_that": {"leaves a lasting rearrangement of the film": 16, "is of a sort that in HSE06 is almost never as stable as charge +1, except in Ga-rich films with no In": 30, "is shallow in r²SCAN, and may ionise in a larger cell": 24, "lies over another that a wider search found at its site": 6, "relaxes to another structure in HSE06": 1}, "mean": {"r²SCAN": 5.25, "LAK": 5.46, "HSE06": 5.31}, "standard_deviation": {"r²SCAN": 1.15, "LAK": 1.14, "HSE06": 1.18}, "least": {"r²SCAN": 2.66, "LAK": 2.93, "HSE06": 2.64}, "most": {"r²SCAN": 7.03, "LAK": 6.85, "HSE06": 7.23}, "mean_by_the_atom's_neighbours,_or_for_a_hydroxyl's_H_by_its_O's": {"In2 (4 values)": {"r²SCAN": 6.15, "LAK": 6.1, "HSE06": 6.32}, "In2Zn (8 values)": {"r²SCAN": 4.72, "LAK": 4.99, "HSE06": 4.73}, "In3 (7 values)": {"r²SCAN": 5.36, "LAK": 5.67, "HSE06": 5.35}, "InZn2 (3 values)": {"r²SCAN": 5.41, "LAK": 5.67, "HSE06": 5.55}, "Zn3 (4 values)": {"r²SCAN": 4.97, "LAK": 5.23, "HSE06": 5.01}}}, "the size of ¹⁷O's C_Q at the most changed O within 4 Å at charge −1, in MHz": {"values": 29, "how_many_of_those_are_of_a_form_that": {"is of a sort that usually isn't the lowest at this charge": 29, "leaves a lasting rearrangement of the film": 11, "is shallow in r²SCAN, and may ionise in a larger cell": 1, "lies over another that a wider search found at its site": 1, "relaxes to another structure in HSE06": 1}, "mean": {"r²SCAN": 3.57, "LAK": 3.34, "HSE06": 3.75}, "standard_deviation": {"r²SCAN": 1.25, "LAK": 1.15, "HSE06": 1.31}, "least": {"r²SCAN": 1.4, "LAK": 1.38, "HSE06": 1.42}, "most": {"r²SCAN": 5.97, "LAK": 5.65, "HSE06": 6.18}, "mean_by_the_atom's_neighbours,_or_for_a_hydroxyl's_H_by_its_O's": {"In2Zn (4 values)": {"r²SCAN": 4.95, "LAK": 4.67, "HSE06": 5.17}, "In2Zn2 (5 values)": {"r²SCAN": 2.82, "LAK": 2.7, "HSE06": 2.93}, "In3 (6 values)": {"r²SCAN": 4.6, "LAK": 4.22, "HSE06": 4.87}, "In3Zn (3 values)": {"r²SCAN": 2.82, "LAK": 2.63, "HSE06": 3.0}, "InZn3 (7 values)": {"r²SCAN": 2.8, "LAK": 2.65, "HSE06": 2.91}}}, "the size of ⁶⁷Zn's C_Q at a metal with a share of the trapped electrons at charge −1 (with two electrons trapped on metals), in MHz": {"values": 13, "how_many_of_those_are_of_a_form_that": {"leaves a lasting rearrangement of the film": 8, "is of a sort that in HSE06 is almost never as stable as charge +1, except in Ga-rich films with no In": 13, "is shallow in r²SCAN, and may ionise in a larger cell": 10, "lies over another that a wider search found at its site": 3}, "mean": {"r²SCAN": 16.5, "LAK": 17.0, "HSE06": 17.2}, "standard_deviation": {"r²SCAN": 6.2, "LAK": 6.1, "HSE06": 6.2}, "least": {"r²SCAN": 8.4, "LAK": 9.6, "HSE06": 9.9}, "most": {"r²SCAN": 28.8, "LAK": 29.4, "HSE06": 29.6}}, "the size of ⁶⁷Zn's C_Q at the most changed metal within 4 Å at charge +1, in MHz": {"values": 14, "how_many_of_those_are_of_a_form_that": {"leaves a lasting rearrangement of the film": 4, "relaxes to another structure in HSE06": 1}, "mean": {"r²SCAN": 27.6, "LAK": 28.2, "HSE06": 28.2}, "standard_deviation": {"r²SCAN": 12.7, "LAK": 12.9, "HSE06": 12.9}, "least": {"r²SCAN": 10.4, "LAK": 10.7, "HSE06": 10.5}, "most": {"r²SCAN": 53.9, "LAK": 54.8, "HSE06": 54.7}}, "the size of ⁶⁷Zn's C_Q at the nearest metal to an H on metal at charge −1, in MHz": {"values": 18, "how_many_of_those_are_of_a_form_that": {"is of a sort that usually isn't the lowest at this charge": 18, "leaves a lasting rearrangement of the film": 9, "is shallow in r²SCAN, and may ionise in a larger cell": 1}, "mean": {"r²SCAN": 16.8, "LAK": 17.1, "HSE06": 17.3}, "standard_deviation": {"r²SCAN": 6.1, "LAK": 6.3, "HSE06": 6.3}, "least": {"r²SCAN": 8.6, "LAK": 8.8, "HSE06": 8.8}, "most": {"r²SCAN": 34.5, "LAK": 35.4, "HSE06": 35.3}, "mean_by_the_atom's_neighbours,_or_for_a_hydroxyl's_H_by_its_O's": {"3 O and 1 H (14 values)": {"r²SCAN": 17.3, "LAK": 17.6, "HSE06": 17.7}, "4 O and 1 H (4 values)": {"r²SCAN": 15.2, "LAK": 15.4, "HSE06": 15.6}}}}